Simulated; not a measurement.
{"formula": "Sr2Cd(BO3)2", "space_group": "C2/m", "property": "band gap", "method": {"name": "HSE06, without phonons or spin–orbit coupling, but for the values that name the coupling", "program": "dft", "known_error": "In our tests on crystals other than halides to which it gave 4 to 6 eV, HSE06 missed 14 measured band gaps by 0.4 eV on average, nearly always too narrow, and 28 edges of absorption by as much, either way."}, "notes": ["Coordinates of k are in the reciprocal axes of the conventional cell."], "structure": {"cell": {"a": 9.296, "b": 5.224, "c": 6.36, "beta": 118.34}, "sites": [["Sr", "4i", 0.2047, 0, 0.6886], ["Cd", "2a", 0, 0, 0], ["B", "4i", 0.4532, 0, 0.2495], ["O", "4i", 0.2867, 0, 0.151], ["O", "8j", 0.0412, 0.273, 0.2978]], "relaxed_in": "r²SCAN", "starting_structure": "a calculated one, made by putting other elements into a structure from the Materials Project or the Crystallography Open Database and relaxing it with the learned potential PET-OMat"}, "values": {"band_gap_eV": 4.95, "gap_type": "indirect", "valence_top_at": "zone-boundary point k = (1, 0, 0)", "conduction_bottom_at": "Γ", "least_direct_gap_eV": 5.0, "least_direct_gap_at": "Γ", "band_gap_with_spin_orbit_eV": 4.94}, "ground_state": {"method": "r²SCAN", "program": "dft", "energy_above_hull_meV_per_atom": 0, "band_gap_eV": 3.9, "magnetic_order": "none"}, "notes_on_the_results": {"notes": ["The gap with spin–orbit coupling is HSE06's, less the 0.01 eV that the coupling takes from the gap in r²SCAN on this structure."]}, "run_times": {"this_property": ["HSE06 single point with band energies (11 atoms, 36 k-points, bands at 3 k-points): 8 s on 16 vCPUs (Intel Xeon).", "r²SCAN+SOC single point with band energies (11 atoms, 72 k-points, with a search for the band edges over many further k-points): 11 s on 16 vCPUs (Intel Xeon).", "Together these used 5.1 vCPU-minutes.", "Of these, the runs added for a study of the band edges with spin–orbit coupling (methods run: r²SCAN+SOC) used 2.9 vCPU-minutes.", "A calculation may also rest on runs that weren't added for it."]}}